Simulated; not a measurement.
{"formula": "Lu4AsS3", "space_group": "I4/mmm", "property": "optical response and colour of a metal", "method": {"name": "r²SCAN", "program": "dft", "known_error": "In our tests on 21 metals, its reflectance near 633 nm missed the measured one by 4 percentage points in the median, but by 19 to 28 in copper, TiN and AuAl₂, and in an earlier test by 38 in VN."}, "notes": ["The spectrum is that of independent particles, without local fields or spin–orbit coupling. The free electrons' damping isn't calculated, but taken as 0.1 eV. The transitions between bands are smeared by 0.1 eV, and their lifetimes, which would smooth peaks and dips, are left out.", "A reflectance is a flat surface's at normal incidence, and the colour is that of its mirror reflection in daylight. They and ε are means over polarisations. The film is free-standing and has that mean ε, and the sunlight is AM1.5G. The sphere is far smaller than the wavelength, and a value for a range is a mean over photon energy. The dip is the lowest clear local minimum from 390 to 750 nm, and its place is only rough.", "The lowest plasmon is taken as the first energy at which ε₁ rises through zero with an ε₂ under 2, or under 5 if that zero is sharp. The strongest peak of energy loss can lie far higher."], "values": {"unscreened_plasma_energy_of_free_electrons_eV": 6.12, "least_unscreened_plasma_energy_over_polarisations_eV": 5.79, "polarisation_of_plasmon_and_onset": "none, as they are those of the mean ε", "lowest_plasmon_eV": 2.35, "interband_onset_eV": null, "width_of_clear_window_above_plasmon_eV": 0.0, "reflectance_percent": {"450 nm": 12, "550 nm": 36, "633 nm": 73, "650 nm": 77}, "permittivity_at_633_nm": {"ε1": -4.0, "ε2": 1.7}, "dip_in_reflectance": {"wavelength_nm": 490, "reflectance_percent": 10}, "interband_ε2": {"0.5 eV": 17, "0.75 eV": 4.2, "1 eV": 1.9, "1.25 eV": 1.2, "1.5 eV": 1.2, "2 eV": 1.2, "3 eV": 2.6, "5 eV": 4.8}, "plasmonic_quality_−ε1/ε2_at_633_nm": 2.4, "colour_CIELAB": {"L*": 69, "a*": 29, "b*": 47, "C*": 56}, "sunlight_absorbed_by_an_opaque_piece_percent": 33, "daylight_through_a_10_nm_film_percent": 83, "width_of_hyperbolic_range_eV": 0.0, "absorption_of_a_small_sphere_in_water_um2_per_um3": {"400 to 700 nm": 41, "700 to 1350 nm": 5.0}, "mean_interband_ε2_from_800_to_2500_nm": 3.5}, "structure": {"cell": {"a": 5.449, "c": 10.886}, "sites": [["Lu", "4c", 0, 0.5, 0], ["Lu", "4e", 0, 0, 0.2513], ["As", "2a", 0, 0, 0], ["S", "2b", 0, 0, 0.5], ["S", "4d", 0, 0.5, 0.25]], "relaxed_in": "r²SCAN", "starting_structure": "a calculated one from the Open Quantum Materials Database"}, "ground_state": {"method": "r²SCAN", "program": "dft", "energy_above_hull_meV_per_atom": 1, "magnetic_order": "none"}, "notes_on_the_results": {"notes": ["The free electrons' plasma energy is 6.12 eV (6.3 across c and 5.8 along c). With the transitions between bands, the lowest plasmon lies at 2.35 eV, where the mean ε₁ rises through zero and ε₂, with the free electrons' part, is 1.5. By axis, the lowest plasmons are: 2.35 eV across c and 2.36 eV along c.", "Up to 8 eV, the mean ε₂ of the transitions between bands has a local peak of 8.2 at 6.8 eV. It is already over 1 at 0.3 eV, the lowest energy that is looked at, so no onset is given. It is over 1 at the plasmon, so no clear window, in which it would stay under 1, opens there.", "At 633 nm, depending on the polarisation, it reflects 73% across c and 75% along c, a contrast of 2 points.", "Between 0.5 and 5 eV, a small sphere of it in water absorbs with its most prominent peak at 2.01 eV, where its cross-section for each volume is 131 μm² per μm³ and ε is −3.6 + 1.6i for the polarisation that absorbs most. The sphere's plasmon needs ε₁ near −3.5 and a small ε₂.", "From 7.68 eV to 7.73 eV, ε₁ is negative for one polarisation and positive for another. But to count as hyperbolic it has to be larger in size than ε₂ in both, and no such range is 0.05 eV wide. Within that stretch it comes nearest at 7.70 eV, where ε is −0.08 + 7.4i across c and 0.10 + 7.5i along c."]}, "run_times": {"this_property": ["r²SCAN single point with independent-particle optics (8 atoms, 392 k-points, 196-point k-mesh for the optics, 136 bands, k·p interpolation between the k-points): 1.9 min on 4 vCPUs (Intel Xeon)."]}}